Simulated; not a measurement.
{"formula": "Y2MgRh3Ge4", "space_group": "P-4m2", "property": "Bader charges", "method": {"name": "r²SCAN, with Bader's analysis of the density", "program": "our DFT code", "known_error": "In our tests on over 100 crystals, our DFT code's and VASP's mean charges of an element differed by 0.01 e in the median, and by about 0.3 e at most, in perchlorates, where our DFT code's match a calculation with all the electrons."}, "notes": ["Sites are numbered by element in the order of the structure's list, and are given only where an element's atoms differ by 0.05 e or more.", "A Bader charge is not an oxidation state: in a salt it's usually smaller, and in an alloy it also counts how the atoms share the space.", "Our own script averages the atoms' charges, and gives any maximum of the density on a bond between two like atoms of a non-metal or metalloid to those atoms.", "Electrons between the atoms, as in an electride, count as an atom's unless the density has a maximum there."], "values": {"mean_charges_e": {"Y": 1.76, "Mg": 1.57, "Rh": -1.12, "Ge": -0.43}, "charges_of_unlike_sites_e": {"Ge1": 0.09, "Ge2": 0.12, "Ge3": -0.97}, "mean_basin_volumes_Å3": {"Y": 15.9, "Mg": 5.8, "Rh": 21.9, "Ge": 19.7}}, "structure": {"cell": {"a": 4.166, "c": 10.492}, "sites": [["Y", "2g", 0, 0.5, 0.2618], ["Mg", "1a", 0, 0, 0], ["Rh", "1b", 0.5, 0.5, 0], ["Rh", "2g", 0, 0.5, 0.6218], ["Ge", "1c", 0.5, 0.5, 0.5], ["Ge", "1d", 0, 0, 0.5], ["Ge", "2g", 0, 0.5, 0.8513]], "relaxed_in": "r²SCAN", "starting_structure": "a calculated one from the Alexandria database"}, "ground_state": {"method": "r²SCAN", "program": "our DFT code", "energy_above_hull_meV_per_atom": 77, "magnetic_order": "none"}, "run_times": {"this_property": ["Our DFT code, r²SCAN single point with Bader charges (10 atoms, 486 k-points): 44 s on 4 vCPUs (AMD EPYC)."]}}